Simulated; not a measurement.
{"formula": "TiMo2Ga", "space_group": "Ama2", "property": "Bader charges", "method": {"name": "r²SCAN, with Bader's analysis of the density", "program": "our DFT code", "known_error": "In our tests on over 100 crystals, our DFT code's and VASP's mean charges of an element differed by 0.01 e in the median, and by about 0.3 e at most, in perchlorates, where our DFT code's match a calculation with all the electrons."}, "notes": ["Sites are numbered by element in the order of the structure's list, and are given only where an element's atoms differ by 0.05 e or more.", "A Bader charge is not an oxidation state: in a salt it's usually smaller, and in an alloy it also counts how the atoms share the space.", "Our own script averages the atoms' charges, and gives any maximum of the density on a bond between two like atoms of a non-metal or metalloid to those atoms.", "Electrons between the atoms, as in an electride, count as an atom's unless the density has a maximum there."], "structure": {"cell": {"a": 4.992, "b": 6.955, "c": 7.036}, "sites": [["Ti", "4b", 0.25, 0.1298, 0], ["Mo", "4a", 0, 0, 0.3861], ["Mo", "4b", 0.25, 0.3717, 0.2536], ["Ga", "4b", 0.25, 0.2526, 0.6305]], "relaxed_in": "r²SCAN", "starting_structure": "a calculated one from the Open Quantum Materials Database"}, "values": {"mean_charges_e": {"Ti": 1.17, "Mo": -0.26, "Ga": -0.66}, "charges_of_unlike_sites_e": {"Mo1": -0.16, "Mo2": -0.36}, "mean_basin_volumes_Å3": {"Ti": 10.3, "Mo": 17.5, "Ga": 15.8}}, "ground_state": {"method": "r²SCAN", "program": "our DFT code", "energy_above_hull_meV_per_atom": 48, "magnetic_order": "none"}, "run_times": {"this_property": ["Our DFT code, r²SCAN single point with Bader charges (8 atoms, 700 k-points): 63 s on 4 vCPUs (AMD EPYC)."]}}